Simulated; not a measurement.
{"formula": "ZnInMoF6", "space_group": "P312", "property": "effective masses", "method": {"name": "r²SCAN+U without spin–orbit coupling or phonons, as the bare bands' conductivity masses, averaged over each edge's carriers at 300 K", "program": "The DFT code and BoltzTraP2 26.3.1", "known_error": "We have no test on magnets, whose masses depend strongly on the functional and the U."}, "notes": ["A carrier's mass is the harmonic mean over directions.", "The distance to the next band is the least at one k-point, among the states within 0.1 eV of the edge.", "A density-of-states mass is that of one band with both spins which would hold as many carriers.", "Spin–orbit coupling on its heavy atoms can change the masses markedly.", "The moments are held in their order, which a real crystal may have lost at 300 K. Another order, even of nearly the same energy, can halve or double a heavy mass.", "These masses can depend strongly on the U, and with the same U two codes differed by a quarter in one of our tests. Real carriers in such a crystal may hop as small polarons, which are left out.", "Coordinates of k are in the reciprocal axes of the conventional cell.", "The remaining notes are on the crystal's structure and ground state.", "The gap in r²SCAN+U may be too narrow, but a U on Mo or W can also open a gap in a crystal that is really a metal.", "r²SCAN+U can choose the wrong magnetic order, or give one to a crystal that really has none."], "caution": "The crystal's structure or ground state is in some doubt; see the notes after the results.", "values": {"electron_mass_mₑ": 0.99, "electron_masses_by_direction_mₑ": {"in the ab plane": 0.89, "along c": 1.3}, "electron_density_of_states_mass_mₑ": 1.5, "effective_density_of_conduction_states_at_300_K_per_cm3": 4.7e+19, "conduction_bottom_at": "M", "distance_to_the_next_conduction_band_of_its_spin_eV": 0.9, "distance_to_the_conduction_bottom_of_the_other_spin_eV": 0.12, "hole_mass_mₑ": 2.4, "hole_masses_by_direction_mₑ": {"in the ab plane": 2.4, "along c": 2.3}, "hole_density_of_states_mass_mₑ": 2.3, "effective_density_of_valence_states_at_300_K_per_cm3": 8.7e+19, "valence_top_at": "near k = (0.33, 0.33, 0.2)", "distance_to_the_next_valence_band_of_its_spin_eV": 0.5, "distance_to_the_valence_top_of_the_other_spin_eV": 0.35}, "structure": {"cell": {"a": 5.499, "c": 5.883}, "sites": [["Zn", "1a", 0, 0, 0], ["In", "1d", "1/3", "2/3", 0.5], ["Mo", "1e", "2/3", "1/3", 0], ["F", "6l", 0.3293, 0.0308, 0.1842]], "relaxed_in": "r²SCAN+U (U = 2.7 eV on Mo)", "starting_structure": "a calculated one from the Alexandria database"}, "ground_state": {"method": "r²SCAN+U", "program": "dft", "energy_above_hull_meV_per_atom": 63, "magnetic_order": "ferromagnetic", "kind_of_order_is_decided_in_this_method": false}, "notes_on_the_results": {"notes": ["The remaining notes are on the crystal's structure and ground state.", "The lowest calculated mixture of competing phases rests on the fitted energy of Mo, with which that metal's compounds are usually off by 0.1 eV for each of its atoms, and seldom by over 0.3. Alloys and other metal-rich compounds of Mo are left out in r²SCAN+U, and one of them might lower the mixture.", "The magnetic order is undecided, since the lowest states are too close to rank with confidence.", "The gap depends on the order: in r²SCAN+U and on the same k-points, another state, with opposed spins and no net moment, has a gap that is 0.21 eV wider."]}, "run_times": {"this_property": ["r²SCAN+U single point with band energies, 5 runs (9 atoms, 384 k-points, spin-polarised): from 13 s (bands at 55 k-points) to 26 s (bands at 320 k-points) on 16 vCPUs (AMD EPYC), summing to 1.8 min.", "r²SCAN+U single point with band energies (9 atoms, 384 k-points, bands at 1 k-point, spin-polarised): 26 s on 4 vCPUs (AMD EPYC).", "BoltzTraP2, band interpolation and Boltzmann transport (9 atoms, 4 bands, 506 irreducible k-points): 6 s on 4 vCPUs (AMD EPYC).", "Together these used 30 vCPU-minutes."]}}